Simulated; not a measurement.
{"reaction": "Hf(vinyl)(NMe2)3 → HfH(NMe2)3 + C2H2", "what": "β-Hydride elimination from vinyl in tris(dimethylamido)(vinyl)hafnium, in the gas", "ligands": {"vinyl": "vinyl", "NMe2": "dimethylamido"}, "about": "Each species is calculated as one uncharged molecule in vacuum, in its lowest form found, whatever its form in a real solid, liquid or vapour. Molecules are chosen to fill series, and some have never been made.", "series": ["β-Hydride elimination from vinyl in M(vinyl)(NMe2)3, in the gas", "β-Hydride elimination from X in Hf(NMe2)3X, in the gas", "β-Hydride elimination from vinyl in Hf(vinyl)Z3, in the gas"], "method": {"program": "The DFT code, in Gaussian basis sets, with all electrons and scalar relativity (X2C).", "structures": "Shapes, conformers and spins were searched with the learned potential OrbMol-v2. The lowest few of each spin were then relaxed in PBE0-D3(BJ), which also gave the harmonic vibrations. That used x2c-TZVPPall on C and H, and the energies' basis on other atoms.", "energies": "Single points on those structures, each with a search for lower electronic states, in x2c-TZVPPall (quadruple zeta from K on) with added diffuse functions, and with no counterpoise correction. Open shells are unrestricted, and so is a singlet where that lowers it. Each species has the spin that is lowest in ωB97M-V, which is the main method. ωB97M(2) is a double hybrid.", "CCSD(T)": "On restricted Hartree–Fock orbitals, in x2c-TZVPPall, plus MP2's change on going to x2c-QZVPPall with added diffuse functions. Hf to Hg instead have cc-pwCVTZ-PP and cc-pwCVQZ-PP, with core potentials. The valence is correlated, with any shells just under it, and the rest is frozen. It isn't extrapolated to a complete basis.", "thermal_terms": "An ideal gas at 1 bar, of rigid rotors with PBE0-D3(BJ)'s unscaled harmonic vibrations. The entropy of modes under about 100 cm⁻¹ is damped by Grimme's formula. Only one conformer counts, so entropies and free energies of floppy molecules are rough. All the methods share these terms, and the spin–orbit shift.", "charges_and_bond_orders": "Intrinsic charges and spin populations come from the DFT code's own form of intrinsic atomic orbitals, and bond orders are Wiberg–Mayer indices in similar orbitals.", "spin_orbit_coupling": "Its shift is that of self-consistent two-component PBE0, in a triple-zeta basis with spin–orbit core potentials on heavy atoms. A light degenerate radical has its first-order lowering instead, and a free F, Cl or Br atom has its hydride's shift plus that lowering (an atom's from the DFT code's built-in PBE atom)."}, "check_against_measurements": "This kind of step is unchecked, as the check had no such case. On 16 measured enthalpies of reductive elimination (of H2, CH4, SiH4 or a halogen, mostly from groups 13 and 14), ωB97M-V is off by a mean of 11 kJ/mol (3.7%), and passes the marks that were set beforehand.", "check_of_the_search": "Of 139 random reactions that were searched again, with 2.5 times the effort and other random starts, 0 of 263 species and 2 of 32 saddles came out over 4 kJ/mol lower. The largest fall in a barrier was 41 kJ/mol (13%). The reaction enthalpies moved by a mean of 0.1 kJ/mol (0.04%). That leaves out 1 whose repeat hadn't ended.", "products_less_reactants": {"enthalpy_at_298_K_kJ_per_mol": {"ωB97M-V": 179.3, "PBE0-D3(BJ)": 199.9, "r²SCAN-D4": 192.4, "ωB97M(2)": 177.6, "CCSD(T)": 176.0}, "agreement": "The 5 values agree on its sign. They span 24 kJ/mol, or 13% of ωB97M-V's.", "its_parts_kJ_per_mol": {"ωB97M-V electronic energy": 197.6, "spin–orbit shift": 0.1, "PBE0-D3(BJ) zero-point energy": -19.8, "heating to 298 K": 1.4}, "PBE0-D3(BJ)_entropy_at_298_K_J_per_mol_K": 132, "ωB97M-V_Gibbs_energy_at_1_bar_kJ_per_mol": {"298 K": 140, "500 K": 111, "700 K": 81}, "D3(BJ)_dispersion's_part_of_PBE0's_value_kJ_per_mol": 12.5}, "barrier": {"path": "One step, in the reactant's spin, in which a hydrogen moves from the ligand's β carbon to the centre, through a four-membered ring. No other mechanism was searched, and one may be faster.", "search": "It's the lowest found in 40 tries with the learned potential OrbMol-v2, refined in PBE0-D3(BJ). Only the potential's own saddle, which lies close by, was followed downhill to both sides.", "check_against_measurements": "This reaction counts as unchecked, as the check had too few cases like it. A check on 9 measured activation energies (of β-hydride elimination from alkyls of B, Al and Ga, and of the decay of SiH4, Si2H6 and GeH4) missed its marks, as only 5 gave a saddle in PBE0. With ωB97M-V added for such saddles, 9 of the same cases give one, and ωB97M-V is off by a mean of 10 kJ/mol (6.3%), and most on Si2H6, whose saddle lies under its products. Its changes between like molecules are 83% off, and too few are clear for a verdict.", "from_the_separate_reactants_to_the_saddle_without_tunnelling": {"enthalpy_at_298_K_kJ_per_mol": {"ωB97M-V": 195.2, "PBE0-D3(BJ)": 200.6, "r²SCAN-D4": 191.3, "ωB97M(2)": 193.4, "CCSD(T)": 195.6}, "agreement": "The 5 values agree on its sign. They span 9 kJ/mol, or 5% of ωB97M-V's.", "its_parts_kJ_per_mol": {"ωB97M-V electronic energy": 212.9, "spin–orbit shift": 0.3, "PBE0-D3(BJ) zero-point energy": -17.0, "heating to 298 K": -1.1}, "PBE0-D3(BJ)_entropy_at_298_K_J_per_mol_K": -11, "ωB97M-V_Gibbs_energy_at_1_bar_kJ_per_mol": {"298 K": 198, "500 K": 199, "700 K": 199}, "D3(BJ)_dispersion's_part_of_PBE0's_value_kJ_per_mol": -3.7}, "saddle_in_PBE0-D3(BJ)": {"imaginary_wavenumber_cm⁻¹": 358, "breaking": [{"bond": "C–H", "length_Å": 1.883, "order": 0.2}, {"bond": "Hf–C", "length_Å": 2.5, "order": 0.27}], "forming": [{"bond": "Hf–H", "length_Å": 1.882, "order": 0.61}], "moving_hydrogen's_intrinsic_charge_e": -0.25, "centre's_intrinsic_charge_e": 1.23, "atoms_Å": "Hf 0.000 0.000 0.000; C -1.362 0.280 2.224; C -0.370 0.995 2.264; H -2.274 -0.183 2.527; H -1.616 -0.717 0.646; H 0.403 1.679 2.532; C 2.962 -0.385 -0.160; N 1.851 -0.418 0.764; C 2.284 -0.805 2.080; H 3.711 0.368 0.126; H 3.477 -1.356 -0.208; H 2.621 -0.150 -1.172; H 1.440 -0.888 2.765; H 2.795 -1.779 2.064; H 2.995 -0.082 2.510; C 0.331 -2.650 -1.480; N 0.014 -1.252 -1.625; C -0.445 -0.956 -2.956; H 0.709 -2.863 -0.476; H -0.544 -3.296 -1.650; H 1.108 -2.963 -2.194; H -1.360 -1.511 -3.214; H -0.656 0.110 -3.064; H 0.313 -1.223 -3.710; C -1.484 2.235 -1.047; N -0.118 1.809 -0.887; C 0.842 2.746 -1.391; H -1.744 2.406 -2.102; H -2.179 1.469 -0.670; H -1.705 3.159 -0.492; H 1.857 2.370 -1.245; H 0.772 3.720 -0.885; H 0.705 2.930 -2.467"}}, "rates": {"method": "Transition-state theory for this one path, with no tunnelling or recrossing. It's capped where the step or its reverse would outrun the collisions of hard spheres 5 Å across. It's the forward rate alone, in the high-pressure limit, so a small molecule at a reactor's pressure can be far slower, and a surface far faster. The rates aren't checked against measurements, and an error of 10 kJ/mol changes one 8-fold at 300 °C. The methods share their entropies, whose error can be tenfold too, and isn't in the spread.", "200 °C": {"log10_of_the_rate_per_s": {"ωB97M-V": -9.0, "PBE0-D3(BJ)": -9.6, "r²SCAN-D4": -8.5, "ωB97M(2)": -8.8, "CCSD(T)": -9.0}, "spread_across_methods_in_powers_of_ten": 1.0, "in_ωB97M-V": {"set_by": "the saddle", "ΔH_kJ_per_mol": 196, "log10_of_the_prefactor_of_exp(−ΔH/RT)_per_s": 12.7}}, "300 °C": {"log10_of_the_rate_per_s": {"ωB97M-V": -5.1, "PBE0-D3(BJ)": -5.6, "r²SCAN-D4": -4.7, "ωB97M(2)": -4.9, "CCSD(T)": -5.1}, "spread_across_methods_in_powers_of_ten": 0.9, "in_ωB97M-V": {"set_by": "the saddle", "ΔH_kJ_per_mol": 196, "log10_of_the_prefactor_of_exp(−ΔH/RT)_per_s": 12.8}}, "400 °C": {"log10_of_the_rate_per_s": {"ωB97M-V": -2.3, "PBE0-D3(BJ)": -2.7, "r²SCAN-D4": -2.0, "ωB97M(2)": -2.2, "CCSD(T)": -2.3}, "spread_across_methods_in_powers_of_ten": 0.7, "in_ωB97M-V": {"set_by": "the saddle", "ΔH_kJ_per_mol": 197, "log10_of_the_prefactor_of_exp(−ΔH/RT)_per_s": 13.0}}}, "species": [{"species": "Hf(vinyl)(NMe2)3", "name": "tris(dimethylamido)(vinyl)hafnium", "formula": "C8H21HfN3", "spin": "singlet", "starts_relaxed": {"by the learned potential": 40, "by DFT, until clearly higher": 1}, "in_PBE0-D3(BJ)": {"bonds_to_the_centre": [{"ligand": "vinyl", "count": 1, "distances_Å": {"Hf–C": 2.234}, "bond_order": 0.76, "relaxed_force_constant_N_per_m": 186, "ligand's_intrinsic_charge_e": -0.45}, {"ligand": "NMe2", "count": 3, "distances_Å": {"Hf–N": 2.02}, "bond_order": 1.01, "relaxed_force_constant_N_per_m": 313, "ligand's_intrinsic_charge_e": -0.3}], "angles_degrees": {"C–Hf–N": [107, 108], "N–Hf–N": [111, 112]}, "centre's_charge_e": {"intrinsic": 1.35, "Bader": 2.39}, "dipole_moment_D": 1.41, "highest_filled_level_eV": -6.09, "orbital_gap_eV": 5.73, "zero_point_energy_kJ_per_mol": 747.3, "entropy_at_298_K_J_per_mol_K": 599, "strongest_harmonic_infrared_bands_[cm⁻¹,km/mol]": [[984, 308], [1217, 134], [1296, 160], [2970, 578], [3008, 250]], "atoms_Å": "Hf 0.000 0.000 0.000; C -2.428 -1.090 1.692; C -1.312 -0.357 1.773; H -3.095 -1.265 2.537; H -2.741 -1.563 0.762; H -1.112 0.059 2.766; C 2.927 -1.231 0.138; N 1.917 -0.299 0.560; C 2.364 0.564 1.629; H 3.824 -0.717 -0.237; H 3.248 -1.885 0.961; H 2.550 -1.866 -0.667; H 1.568 1.257 1.934; H 2.650 -0.004 2.525; H 3.226 1.177 1.332; C -0.476 -2.689 -1.064; N -0.570 -1.298 -1.440; C -1.098 -1.112 -2.764; H -0.078 -2.795 -0.046; H -1.457 -3.185 -1.071; H 0.188 -3.253 -1.734; H -2.108 -1.536 -2.864; H -1.154 -0.049 -3.008; H -0.468 -1.596 -3.524; C -1.639 2.252 -0.939; N -0.279 1.912 -0.590; C 0.620 3.028 -0.711; H -1.725 2.583 -1.984; H -2.304 1.388 -0.814; H -2.038 3.052 -0.301; H 1.636 2.734 -0.440; H 0.324 3.863 -0.059; H 0.649 3.416 -1.739"}}, {"species": "HfH(NMe2)3", "name": "tris(dimethylamido)hydridohafnium", "formula": "C6H19HfN3", "spin": "singlet", "starts_relaxed": {"by the learned potential": 32, "by DFT, until clearly higher": 1}, "in_PBE0-D3(BJ)": {"bonds_to_the_centre": [{"ligand": "H", "count": 1, "distances_Å": {"Hf–H": 1.872}, "bond_order": 0.78, "relaxed_force_constant_N_per_m": 151, "ligand's_intrinsic_charge_e": -0.39}, {"ligand": "NMe2", "count": 3, "distances_Å": {"Hf–N": 2.015}, "bond_order": 1.02, "relaxed_force_constant_N_per_m": 317, "ligand's_intrinsic_charge_e": -0.29}], "angles_degrees": {"H–Hf–N": [107, 108], "N–Hf–N": [111, 112]}, "centre's_charge_e": {"intrinsic": 1.27, "Bader": 2.35}, "dipole_moment_D": 2.06, "highest_filled_level_eV": -6.21, "orbital_gap_eV": 5.93, "zero_point_energy_kJ_per_mol": 656.1, "entropy_at_298_K_J_per_mol_K": 531, "strongest_harmonic_infrared_bands_[cm⁻¹,km/mol]": [[561, 232], [981, 352], [1633, 328], [2972, 527], [3013, 228]], "atoms_Å": "Hf 0.000 0.000 0.000; H -0.229 1.854 0.106; C -0.241 -0.043 -2.903; N 0.678 -0.415 -1.851; C 1.890 -1.005 -2.351; H 0.199 0.689 -3.593; H -0.562 -0.912 -3.495; H -1.146 0.421 -2.488; H 2.434 -0.319 -3.015; H 2.555 -1.274 -1.528; H 1.687 -1.920 -2.926; C 2.643 0.070 1.224; N 1.340 -0.526 1.411; C 1.273 -1.369 2.574; H 3.426 -0.688 1.081; H 2.934 0.696 2.078; H 2.654 0.721 0.340; H 0.275 -1.800 2.680; H 1.499 -0.811 3.494; H 1.990 -2.200 2.515; C -2.663 -1.676 -0.461; N -1.797 -0.849 0.334; C -2.336 -0.572 1.646; H -3.644 -1.207 -0.619; H -2.843 -2.650 0.015; H -2.220 -1.865 -1.441; H -1.659 0.076 2.220; H -3.300 -0.049 1.592; H -2.484 -1.489 2.233"}}, {"species": "C2H2", "name": "acetylene", "formula": "C2H2", "smiles": "C#C", "spin": "singlet"}], "run_times": ["search over shapes, conformers and spins, with the learned potential OrbMol-v2, 3 runs (4 to 33 atoms): 14 to 484 s each on 4 vCPUs (AMD EPYC).", "PBE0-D3(BJ) relaxations and vibrations, in the DFT code, 2 runs (29 to 33 atoms): 204 to 713 s each on 16 vCPUs (AMD EPYC).", "single points in four functionals, with PBE0's charges and bond orders, in the DFT code, 3 runs (29 to 33 atoms): 120 to 837 s each on 16 vCPUs (AMD EPYC, Intel Xeon).", "PBE0-D3(BJ) relaxations and vibrations, in the DFT code (4 atoms): 8 s on 4 vCPUs (AMD EPYC).", "single points in four functionals, with PBE0's charges and bond orders, in the DFT code (4 atoms): 18 s on 4 vCPUs (AMD EPYC).", "PBE0 single points without and with spin–orbit coupling, in the DFT code, 2 runs (33 atoms): 41 to 46 s each on 16 vCPUs (AMD EPYC).", "CCSD(T) in a triple-zeta basis, and MP2 in a quadruple-zeta one, in the DFT code, 3 runs (29 to 33 atoms): 48 to 96 s each on one H200.", "PBE0 single points without and with spin–orbit coupling, in the DFT code (29 atoms): 20 s on 8 vCPUs (AMD EPYC).", "PBE0 single points without and with spin–orbit coupling, in the DFT code (4 atoms): 5 s on 4 vCPUs (AMD EPYC).", "CCSD(T) in a triple-zeta basis, and MP2 in a quadruple-zeta one, in the DFT code (4 atoms): 8 s on 4 vCPUs (AMD EPYC).", "search for the saddle point, with the learned potential OrbMol-v2 (33 atoms): 2,048 s on 4 vCPUs (AMD EPYC).", "PBE0-D3(BJ) saddle search and vibrations, in the DFT code (33 atoms): 535 s on 16 vCPUs (AMD EPYC)."]}